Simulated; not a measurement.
{"property": "migration barrier of a dopant or an impurity", "host": "WS2", "host_structure": "bulk 2H", "guest": "Li", "defect": "interstitial Li", "charge": 1, "unpaired_electrons": 0, "choice_of_charge": "Only this charge was tried. It needn't be the stable one at a given Fermi level.", "definition": "The highest point of the lowest path that was found on which the guest can travel without end in at least one direction, counted from the defect's lowest form (a form is a relaxed local minimum), at a fixed charge and spin. As for diffusion in equilibrium, the path needn't pass through that form, though a guest that starts there has to get out of it first. The guest may take a host atom's site while that atom stays beside it (within 3.3 Å for the lowest form, unless the path has a lower one, and about 4.7 Å on the way, or 0.3 Å more in the larger cell). It leaves out the energy to form the defect, and any trapping at others.", "method": "Plane-wave PAW DFT in our DFT code, on the host's measured lattice (Schutte et al., 1987, doi:10.1016/0022-4596(87)90057-0), with the supercell fixed and all atoms free, but for one far atom in each layer, whose two coordinates along the layer were fixed to keep the layers in register. Forms were relaxed from many starts and joined by climbing-image elastic bands, in r²SCAN at 420 eV, in 72 sites with one mean-value k-point. The search then went on from its low forms and hops in 192 sites with one mean-value k-point. In all it took 59 relaxations and 20 bands in r²SCAN. r²SCAN's barrier is from single points on the deciding structures, at 520 eV with 2×2×2 k-points. HSE06's adds to each of those the change from r²SCAN to HSE06 in the 72-site cell, where both relaxed the forms and the bands. HSE06 had no search of its own. The barrier has no spin polarisation. Single points at 420 eV, with the searches' k-points, then tested the lowest form and the highest saddle against r²SCAN's triplet and, if that lay under 2.5 eV above, against a start with opposite spins. Warnings about magnetism can come from those. A charged cell has a uniform background, and no correction, which would nearly cancel in a barrier. There is no zero-point, thermal, spin–orbit or added dispersion term.", "known_errors": "Against measured barriers of interstitials, r²SCAN missed 13 in covalent semiconductors, mostly silicon, by 0.11 eV on average (at worst 0.75 too low); 5 of H, Li and He in TiO₂, SnO₂ and In₂O₃ by 0.42 eV on average (at worst 1.15 too low); and 10 loosely measured ones, most in nitrides, by 0.43 eV on average (at worst 1.15 too low). HSE06 did about as well. None was of a halogen or in HfO₂, ZrO₂ or Al₂O₃, and a measured barrier can include trapping or be along a harder direction. The search can miss a lower form or path. A second one, with other random starts and twice the effort, moved 3 of 97 barriers by over 0.1 eV. VASP, on the same structures, came within 0.02 eV of 18 r²SCAN barriers of closed-shell defects in hosts with a gap, on average, and 0.11 at worst.", "migration_barrier_eV": {"r2SCAN": 0.54, "HSE06": 0.49}, "r2SCAN_barrier_is_for_travel": "within the (0 0 1) plane", "directions": {"about": "These are r²SCAN's as relaxed, and those by extent count from form A. Directions and planes are in the conventional cell, and stand for their equivalents, which together may span more dimensions than one path does. All but the lowest had a lighter search, and so are upper bounds.", "r2SCAN_barriers_by_extent_of_travel_eV": {"within the (0 0 1) plane": 0.54}}, "path": {"about": "Structures and energies here are r²SCAN's as relaxed, before the final single points, and energies count from form A. A letter stands for all of a form's copies by symmetry, and a hop may be taken either way. Up to five of the lowest forms are listed, with those on the path. Other atoms than those named may lie well off their sites.", "forms": {"A": {"r2SCAN_energy_eV": 0.0, "is": "Li between the sites. Nearest to the guest are 6 S at 2.42 Å."}, "B": {"r2SCAN_energy_eV": 0.44, "is": "Li between the sites. Nearest to the guest are 4 S at 2.13 to 2.24 Å."}}, "hops": [{"hop": 1, "between": ["A", "B"], "largest_moves": "Li by 1.9 Å", "r2SCAN_energies_along_it_eV": [0.0, 0.22, 0.54, 0.48, 0.44], "is_the_highest": true}], "a_sequence_of_hops_that_repeats": [1, 1], "at_the_highest_saddle": "Nearest to the guest are 3 S at 2.12 to 2.17 Å."}, "r2SCAN_as_relaxed_by_sites_in_the_supercell_eV": {"72": 0.58, "192": 0.55, "72, for the larger cell's form and saddle": 0.57}, "structures": {"about": "The cells are the host's measured ones. The atoms are those within 4.5 Å of the guest, in Å from it, as r²SCAN relaxed them. The saddle needn't lie beside the lowest form.", "space_group": "P6_3/mmc (194)", "conventional_cell_ang": [[3.153, 0.0, 0.0], [-1.577, 2.731, 0.0], [0.0, 0.0, 12.323]], "supercell_ang": [[12.612, 0.0, 0.0], [-6.306, 10.922, 0.0], [0.0, 0.0, 24.646]], "lowest_form": ["Li 0.00 0.00 0.00", "S 0.00 1.84 1.57", "S 1.59 -0.92 1.57", "S 1.59 0.92 -1.57", "S -1.59 -0.92 1.57", "S -1.59 0.92 -1.57", "S 0.00 -1.84 -1.57", "W -1.58 0.91 3.13", "W 1.58 0.91 3.13", "W 0.00 -1.83 3.13", "W 0.00 1.83 -3.13", "W 1.58 -0.92 -3.13", "W -1.58 -0.92 -3.13", "S 3.15 1.82 1.55", "S -3.15 1.82 1.55", "S 0.00 3.64 -1.55", "S -3.15 -1.82 -1.55", "S 3.15 -1.82 -1.55", "S 0.00 -3.64 1.55"], "highest_saddle": ["Li 0.00 0.00 0.00", "S -0.58 0.34 2.01", "S -0.52 -1.61 -1.37", "S 1.13 1.25 -1.37", "S -2.06 1.19 -1.30", "W -0.49 0.29 -2.89", "S 1.02 -2.40 1.86", "S 2.59 0.32 1.86", "S 2.64 -1.52 -1.31", "S -2.11 -2.40 1.86", "S 1.03 3.03 1.86", "W -0.55 -1.52 3.47", "W 1.05 1.24 3.47", "W 1.09 -2.45 -2.90", "W 2.67 0.29 -2.90", "S -3.69 0.32 1.87", "S -2.12 3.04 1.87", "S -3.66 -1.53 -1.30", "S -0.50 3.94 -1.30", "W -2.16 1.25 3.48", "W -2.11 -2.45 -2.89", "W 1.07 3.06 -2.89"]}, "warnings_in_any_run_including_those_set_aside": {"cutoff_below_recommended": "The cutoff of 420 eV is below the recommended 500 eV.", "neb_end_point": "The last end point has a residual force of 0.0561 eV/Å, so the barrier from this end point is underestimated.", "lost_moment": "An atom or the cell lost its initial magnetic moment.", "no_starting_moments": "The calculation may have missed a lower-energy magnetic state."}, "run_times": ["a first look at one charge, with several r²SCAN relaxations side by side, in our DFT code (73 atoms): 254 s on 16 vCPUs (AMD EPYC).", "a stretch of the search, which is many r²SCAN relaxations and elastic bands, in our DFT code, 2 runs (73 to 193 atoms): 2,260 to 2,959 s each on 16 vCPUs (AMD EPYC).", "r²SCAN single point, in our DFT code, 2 runs (73 atoms): 20 to 28 s each on 16 vCPUs (AMD EPYC).", "r²SCAN single point, at the higher cutoff and on the finer mesh, in our DFT code, 2 runs (193 atoms): 210 to 221 s each on 16 vCPUs (AMD EPYC).", "relaxations in r²SCAN and then in HSE06, in our DFT code (73 atoms): 76 s on 16 vCPUs (AMD EPYC).", "elastic bands in r²SCAN and then in HSE06, with their ends' relaxations, in our DFT code (73 atoms): 316 s on 16 vCPUs (AMD EPYC).", "HSE06 single point, in our DFT code (73 atoms): 70 s on 16 vCPUs (AMD EPYC).", "r²SCAN single points that test a closed shell against spin-polarised states, in our DFT code (193 atoms): 494 s on 16 vCPUs (AMD EPYC).", "r²SCAN and HSE06 single points that test a closed shell against spin-polarised states, in our DFT code, 2 runs (73 atoms): 429 to 445 s each on 16 vCPUs (AMD EPYC)."]}